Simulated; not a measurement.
{"formula": "Na4OAt2", "space_group": "I4/mmm", "property": "refractive index and optical absorption", "method": {"name": "r²SCAN+rVV10 by independent particles, moved to HSE06's gap, without excitons, local fields, phonons or spin–orbit coupling", "program": "dft", "known_error": "In our tests on 54 crystals with direct gaps over 1.2 eV, it missed the refractive index measured below the gap by 3% on average, while Abbe numbers were about a quarter too high, and absorption near the edge was often only half the measured."}, "notes": ["If p, d or f levels of At form a band edge, spin–orbit coupling mixes them, which can shrink the spread between polarisations.", "The onsets share the error of HSE06's gap. We have no test against measurement on compounds of Po or At, and in our tests on 56 of Tl, Pb or Bi, HSE06 without spin–orbit coupling missed the measured gap by 0.5 eV on average, and was usually too wide.", "The remaining notes are on the crystal's structure and ground state.", "Nearly all the compounds of At from which the hull is built are copies of like elements' compounds, so a missing competing phase is likelier than usual.", "Spin–orbit coupling, left out unless a result names it, is strong in At. In our r²SCAN tests it raised four astatides' formation energies by 0.2 eV per At atom, lowered KAtF₄'s by as much, and narrowed the astatides' gaps by up to 0.9 eV.", "The gap in r²SCAN+rVV10 is typically 20 to 30% too narrow, by our tests.", "With spin–orbit coupling a gap in r²SCAN+rVV10 is usually too narrow, so it needn't be nearer the real one than the gap without."], "caution": "Some of these results are doubtful; see the notes after them.", "values": {"refractive_index_at_long_wavelengths": 1.92, "electronic_permittivity": 3.69, "refractive_index_at_589_nm": 2.0, "refractive_index_at_589_nm_by_polarisation": {"across c": 1.99, "along c": 2.0}, "birefringence_at_long_wavelengths": 0.003, "birefringence_at_589_nm": 0.004, "abbe_number": 16, "onset_of_direct_absorption_at_1_per_μm_eV": 3.03, "onset_above_band_gap_eV": 0.06, "onset_of_direct_absorption_at_10_per_μm_eV": 4.67, "direct_absorption_at_589_nm_per_μm": 0, "efficiency_of_an_ideal_solar_cell_0.5_μm_thick_by_direct_absorption_percent": 4.2}, "structure": {"cell": {"a": 4.677, "c": 16.244}, "sites": [["Na", "4c", 0, 0.5, 0], ["Na", "4e", 0, 0, 0.1386], ["O", "2a", 0, 0, 0], ["At", "4e", 0, 0, 0.3463]], "relaxed_in": "r²SCAN+rVV10", "starting_structure": "a guess, made by putting other elements into another crystal's structure, with its cell estimated from like compounds, by learned potentials and a fit to DFT's volumes"}, "ground_state": {"method": "r²SCAN+rVV10", "program": "dft", "energy_above_hull_meV_per_atom": 0, "magnetic_order": "none"}, "notes_on_the_results": {"notes": ["Every transition is moved up by 0.62 eV, which makes the least direct gap 2.97 eV, as in HSE06. That is also its band gap.", "The transition across r²SCAN+rVV10's least direct gap, at Γ, is allowed: its Kane energy 2|p|²/m is 2.68 eV, as a mean over polarisations (4.0 across c and 0.00 along c). That is summed over the 2 transitions within about 0.03 eV of the lowest. Another strong transition lies only 0.11 eV higher, and isn't counted.", "Some polarisation reaches 1 per μm at 3.00 eV, and at 3.09 eV all of them do, a spread of 0.09 eV. By axis, it is first reached at 3.00 eV across c and 3.09 eV along c.", "Up to 10 eV, the mean ε₂, smoothed by 0.1 eV, has peaks of 3.1 at 5.3 eV, 6.5 at 6.8 eV and 7.0 at 8.1 eV.", "Sunlight (AM1.5G) offers 2.0 mA/cm² above the band gap of 2.97 eV, of which a film 500 nm thick on a mirror, with no reflection at its front, absorbs 1.7. With only the radiative loss of a perfect absorber with that gap, a film's efficiency would be 4.2%.", "Spin–orbit coupling, which is left out, narrows the least direct gap by 0.40 eV, and may move the onsets by as much. The Abbe number would be lower, with the edge so near to blue light. A solar cell's efficiency could be far from this one."]}, "run_times": {"this_property": ["HSE06 single point with band energies (7 atoms, 75 k-points, bands at 4 k-points): 33 s on 16 vCPUs (Intel Xeon).", "r²SCAN+rVV10 single point with independent-particle optics, 2 runs (7 atoms, 100 k-points): 17 s (1 k-point for the optics, 13 empty bands) and 1.7 min (33 empty bands, k·p interpolation between the k-points) on 4 vCPUs (Intel Xeon).", "Together these used 17 vCPU-minutes."]}}